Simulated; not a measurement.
{"formula": "Ca3Mn2N4", "space_group": "Pnna", "property": "refractive index and optical absorption", "method": {"name": "r²SCAN by independent particles, moved to HSE06's gap, without excitons, local fields, phonons or spin–orbit coupling", "program": "dft", "known_error": "We have no test on magnets, and in our tests on 54 other crystals with direct gaps over 1.2 eV, it missed the refractive index measured below the gap by 3% on average."}, "notes": ["HSE06 can hold up moments and open a false gap in a compound that is really a metal, as many with one d electron or a mixed valence are.", "The onsets share the error of HSE06's gap. In our tests on 44 magnetic insulators of 3d metals, HSE06 missed the measured gap, mostly an edge of absorption, by 0.7 eV on average, and was usually too wide.", "The remaining notes are on the crystal's structure and ground state.", "r²SCAN can choose the wrong magnetic order, or give one to a crystal that really has none."], "caution": "Some of these results are doubtful; see the notes after them.", "values": {"refractive_index_at_long_wavelengths": 2.97, "electronic_permittivity": 8.85, "refractive_index_at_589_nm": 2.71, "refractive_index_at_589_nm_by_polarisation": {"along a": 2.76, "along b": 2.73, "along c": 2.66}, "birefringence_at_long_wavelengths": 0.652, "birefringence_at_589_nm": 0.203, "abbe_number": null, "onset_of_direct_absorption_at_1_per_μm_eV": 1.39, "onset_above_band_gap_eV": 0.05, "onset_of_direct_absorption_at_10_per_μm_eV": 1.67, "direct_absorption_at_589_nm_per_μm": 23, "efficiency_of_an_ideal_solar_cell_0.5_μm_thick_by_direct_absorption_percent": 31.1}, "structure": {"cell": {"a": 5.605, "b": 9.701, "c": 9.024}, "sites": [["Ca", "4c", 0.25, 0, 0.0992], ["Ca", "8e", 0.1107, 0.1562, 0.4152], ["Mn", "4c", 0.25, 0, 0.7667], ["Mn", "4d", 0.6363, 0.25, 0.25], ["N", "8e", 0.0018, 0.0816, 0.6627], ["N", "8e", 0.1254, 0.64, 0.6229]], "relaxed_in": "r²SCAN", "starting_structure": "a calculated one from the Materials Project"}, "ground_state": {"method": "r²SCAN", "program": "dft", "energy_above_hull_meV_per_atom": 19, "magnetic_order": "antiferromagnetic"}, "notes_on_the_results": {"notes": ["Every transition is moved up by 0.87 eV, which makes the least direct gap 1.36 eV, as in HSE06. The band gap in HSE06 is 1.33 eV, and without phonons nothing is absorbed between the two.", "The transition across r²SCAN's least direct gap is weak: its Kane energy 2|p|²/m is 0.04 eV, as a mean over polarisations (0.04 along a, 0.06 along b and 0.03 along c). That is summed over the 3 transitions within about 0.03 eV of the lowest. The first transition at that point whose mean Kane energy is 1 eV or more lies 2.51 eV higher.", "Some polarisation reaches 1 per μm at 1.37 eV, and at 1.51 eV all of them do, a spread of 0.14 eV. By axis, it is first reached at 1.40 eV along a, 1.37 eV along b and 1.47 eV along c.", "Up to 8 eV, the mean ε₂, smoothed by 0.1 eV, has 5 peaks, of which the lowest in energy and the most prominent are 8.1 at 1.9 eV, 7.9 at 2.9 eV, 7.3 at 4.5 eV and 6.6 at 6.3 eV.", "Light of 589 nm lies above the direct gap, so the index there is the real part of a complex one, which we haven't tested and which can change fast with the wavelength. The mean index doesn't rise from 656 nm to 486, where it is 3.47 and 3.25, so it has no Abbe number.", "Sunlight (AM1.5G) offers 35.2 mA/cm² above the band gap of 1.33 eV, of which a film 500 nm thick on a mirror, with no reflection at its front, absorbs 32.7. With only the radiative loss of a perfect absorber with that gap, a film's efficiency would be 31.1%. That is as uncertain as the absorption near the edge.", "The shift exceeds the gap that it corrects, so the strength of the absorption near the edge is uncertain. Where that absorption is strong, the index is uncertain too, even at long wavelengths. In a magnet one shift for all transitions is crude, and those within an ion's own shell, which colour many such crystals, are missing.", "The order of its spins splits polarisations that the given structure makes alike, so the spread of the onsets is unsure, and the birefringence may owe something to that order.", "The remaining notes are on the crystal's structure and ground state.", "Without a U, the gap in r²SCAN of a compound with moments on an open d shell can be several times too narrow."]}, "run_times": {"this_property": ["HSE06 single point with band energies (72 atoms, 6 k-points, bands at 3 k-points, spin-polarised): 1.9 min on 32 vCPUs (AMD EPYC).", "r²SCAN single point with independent-particle optics (72 atoms, 90 k-points, 731 bands, k·p interpolation between the k-points, spin-polarised): 10 min on 16 vCPUs (AMD EPYC).", "r²SCAN single point with independent-particle optics (72 atoms, 90 k-points, 1 k-point for the optics, 282 empty bands, spin-polarised): 17 min on 16 vCPUs (AMD EPYC).", "Together these used 8.4 vCPU-hours."]}}